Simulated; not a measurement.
{"formula": "SrGe2B2O8", "space_group": "Pnma", "property": "band gap under pressure", "method": {"name": "r²SCAN, from cells of slightly less and more volume with the shape and atoms relaxed, at 0 K", "program": "dft", "known_error": "In our tests of r²SCAN on nine mostly stiff crystals without moments, the gap's dE/d ln V was on average 1.0 eV from the measured one and its dE/dP 7 meV per GPa, though a soft crystal's error per GPa can be many times that."}, "notes": ["The remaining notes are on the crystal's structure and ground state.", "The gap in r²SCAN is typically 20 to 30% too narrow, by our tests."], "structure": {"cell": {"a": 8.271, "b": 8.116, "c": 9.175}, "sites": [["Sr", "4c", 0.1117, 0.25, 0.0702], ["Ge", "8d", 0.052, 0.0528, 0.6898], ["B", "8d", 0.2408, 0.0859, 0.4183], ["O", "4c", 0.3075, 0.25, 0.4357], ["O", "4c", 0.4697, 0.25, 0.8288], ["O", "8d", 0.108, 0.0862, 0.3145], ["O", "8d", 0.1246, 0.0267, 0.8674], ["O", "8d", 0.1951, 0.0038, 0.558]], "relaxed_in": "r²SCAN", "starting_structure": "a measured one from the Crystallography Open Database"}, "values": {"gap_slope_with_pressure_meV_per_GPa": 30.1, "gap_slope_with_log_volume_eV": -2.75, "least_direct_gap_slope_with_log_volume_eV": -2.75, "hydrostatic_bulk_modulus_GPa": 91.3}, "ground_state": {"method": "r²SCAN", "program": "dft", "energy_above_hull_meV_per_atom": 6, "band_gap_eV": 4.69, "magnetic_order": "none"}, "notes_on_the_results": {"notes": ["With 2% less and more volume (steps of 0.02 in ln V), and the shape and atoms relaxed, the pressure changes by +1.85 and −1.80 GPa, which is a bulk modulus of 91.3 GPa. Each 1% of volume changes a by 0.58%, b by 0.14% and c by 0.28%.", "The r²SCAN gap changes by +52 meV when squeezed and by −58 meV when stretched, so dE/d ln V is −2.75 eV and dE/dP is 30.1 meV per GPa.", "The gap stays direct, so the least direct gap has nearly the same slope."]}, "run_times": {"this_property": ["r²SCAN relaxation in a fixed cell, 8 runs (52 atoms, 72 k-points): from 23 s (1 step) to 66 s (6 steps) on 16 vCPUs, summing to 6.5 min.", "r²SCAN single point with band energies, 3 runs (52 atoms, 3×3×3 k-mesh, bands at 33 k-points): 21 to 24 s each on 16 vCPUs (AMD EPYC), summing to 66 s.", "Together these used 2.0 vCPU-hours."]}}